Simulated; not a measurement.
{"formula": "MgHfGa6", "space_group": "P4/mmm", "property": "orbital make-up of the electronic states", "method": {"name": "r²SCAN, with Löwdin's projections of the states", "program": "our DFT code", "known_error": "In our tests on 61 crystals, our DFT code and VASP agreed within 0.05 eV on a centre and 1 point on a share nine times in ten, but another choice of orbitals often changes a share by 10 to 60% of itself, and typically moves a centre by 0.1 eV, or by 0.3 for an early metal's d and 0.7 for a metal's p."}, "notes": ["Our DFT code projects the states on free atoms' orbitals, made orthogonal by Löwdin's method, and our own script averages over energy, so counts and shares are approximate.", "A shell's centre is the mean energy of the middle 80% of its filled states, over all its element's atoms, and its marks are the means around their 10% and 90% points. Its count includes its share of the bonds, so a formally empty shell has one too.", "Energies are from the Fermi level, and states are counted down to −17 eV. A shell may have gaps between its marks, so its centre is a mean and needn't be a level. Weight in a distant band can pull a mark far out, and the centre too.", "Densities of states are of both spins, and are converged to about 5%, except beside narrow peaks and in dips. Those at the Fermi level are averaged over about 0.1 eV, so beside a steep edge they take in its tail.", "The rest of the states lies in shells that aren't named, such as most elements' outer s, or in no orbital, as between the atoms. Most metals' empty p shells aren't projected on, so their neighbours' counts and shares take in part of that weight.", "These states are calculated without spin–orbit coupling, which would split Hf 5d."], "structure": {"cell": {"a": 5.835, "c": 3.999}, "sites": [["Mg", "1a", 0, 0, 0], ["Hf", "1c", 0.5, 0.5, 0], ["Ga", "2f", 0, 0.5, 0], ["Ga", "4k", 0.2471, 0.2471, 0.5]], "relaxed_in": "r²SCAN", "starting_structure": "a calculated one from the Alexandria database"}, "values": {"filled_shells": {"Hf 5d": {"electrons_per_atom": 3.3, "centre_eV": -2.7, "lower_mark_eV": -6.8, "upper_mark_eV": -0.4}, "Ga 4s": {"electrons_per_atom": 1.1, "centre_eV": -6.24, "lower_mark_eV": -10.3, "upper_mark_eV": -1.5}, "Ga 4p": {"electrons_per_atom": 2.1, "centre_eV": -4.05, "lower_mark_eV": -9.0, "upper_mark_eV": -0.9}}, "states_at_the_fermi_level_per_eV_per_atom": 0.35, "mean_states_per_eV_per_atom_in_ranges_from_the_fermi_level": {"−1.5 to 0 eV": 0.36, "−0.3 to 0 eV": 0.39, "0 to 0.3 eV": 0.32, "0 to 1.5 eV": 0.37}, "shares_at_the_fermi_level_percent": {"Ga 4p": 47, "Hf 5d": 23, "Ga 4s": 22, "the rest": 8}, "states_at_the_fermi_level_per_eV_per_atom_of_its_element": {"Hf 5d": 0.66, "Ga 4s": 0.1, "Ga 4p": 0.22}}, "ground_state": {"method": "r²SCAN", "program": "our DFT code", "energy_above_hull_meV_per_atom": 74, "magnetic_order": "none"}, "notes_on_the_results": {"notes": ["Within 1.5 eV of the Fermi level the density of states, per eV and atom and averaged over about 0.1 eV, is highest (0.48) at +1.35 eV. Within 1.5 eV of the Fermi level it is lowest (0.30) at +0.45 eV."]}, "run_times": {"this_property": ["Our DFT code, r²SCAN single point with density of states (8 atoms, 324 k-points, 2,057-point k-mesh for the density of states): 41 s on 4 vCPUs (AMD EPYC)."]}}